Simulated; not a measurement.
{"formula": "C7H6N2S", "space_group": "P2_1/m", "property": "refractive index and optical absorption", "method": {"name": "r²SCAN+rVV10 by independent particles, moved to HSE06's gap, without excitons, local fields, phonons or spin–orbit coupling", "program": "dft", "known_error": "In our tests on three crystals of molecules or rare-gas atoms the refractive index was 6 to 9% too high, partly because their relaxed cells are denser than the measured ones."}, "notes": ["Local fields, which are strong in a molecule or a molecular ion, would lower the index most along its bonds, and can halve the birefringence.", "The onsets rest on HSE06's gap, which is too narrow in such crystals, and leave out excitons, which lower a real edge and so take back much of that error, or reverse it. In our two tests, that gap lay 0.3 and 0.4 eV above the measured edge of absorption.", "Coordinates of k are in the reciprocal axes of the conventional cell.", "The remaining notes are on the crystal's structure and ground state.", "In a crystal of molecules, the gap in r²SCAN+rVV10 was typically 35 to 45% narrower than by G₀W₀ in our tests."], "structure": {"cell": {"a": 4.79, "b": 8.565, "c": 8.032, "beta": 92.68}, "sites": [["C", "2e", 0.1696, 0.25, 0.4717], ["C", "4f", 0.2123, 0.6685, 0.9328], ["C", "4f", 0.3713, 0.5829, 0.8243], ["C", "4f", 0.4661, 0.1681, 0.2811], ["H", "4f", 0.0871, 0.6086, 1.0216], ["H", "4f", 0.22, 0.0103, 0.4188], ["H", "4f", 0.3696, 0.0435, 0.8232], ["N", "4f", 0.2845, 0.1228, 0.4008], ["S", "2e", 0.9333, 0.25, 0.6209]], "relaxed_in": "r²SCAN+rVV10", "starting_structure": "a measured one from the Crystallography Open Database"}, "values": {"refractive_index_at_long_wavelengths": 1.92, "electronic_permittivity": 3.68, "refractive_index_at_589_nm": 2.0, "refractive_index_at_589_nm_by_polarisation": {"at 44° from a": 1.57, "along b": 1.99, "at 41° from c": 2.37}, "birefringence_at_long_wavelengths": 0.672, "birefringence_at_589_nm": 0.797, "abbe_number": 15, "onset_of_direct_absorption_at_1_per_μm_eV": 4.23, "onset_above_band_gap_eV": 0.07, "onset_of_direct_absorption_at_10_per_μm_eV": 4.29, "direct_absorption_at_589_nm_per_μm": 0, "efficiency_of_an_ideal_solar_cell_0.5_μm_thick_by_direct_absorption_percent": 0.0}, "ground_state": {"method": "r²SCAN+rVV10", "program": "dft", "energy_above_hull_meV_per_atom": 147, "magnetic_order": "none"}, "notes_on_the_results": {"notes": ["Every transition is moved up by 0.70 eV, which makes the least direct gap 4.21 eV, as in HSE06. The band gap in HSE06 is 4.16 eV, and without phonons nothing is absorbed between the two.", "The transition across r²SCAN+rVV10's least direct gap, at a point near k = (0.21, 0, −0.35), is weak: its Kane energy 2|p|²/m is 0.04 eV, as a mean over polarisations. The first transition at that point whose mean Kane energy is 1 eV or more lies 0.15 eV higher. But absorption is strong just above that gap, so the transition across the least direct gap doesn't describe the edge.", "Some polarisation reaches 1 per μm at 4.22 eV, and at 4.32 eV all of them do, a spread of 0.10 eV. The first polarisation lies at 36° from c and the last at 44° from a, 85° apart.", "Up to 11 eV, the mean ε₂, smoothed by 0.1 eV, has 5 peaks, of which the lowest in energy and the most prominent are 15 at 4.4 eV, 2.7 at 5.1 eV, 3.7 at 6.2 eV and 2.8 at 8.9 eV.", "The remaining notes are on the crystal's structure and ground state.", "Its volume ends 6% smaller than in the measured structure from which it began. The calculation leaves out thermal and zero-point expansion."]}, "run_times": {"this_property": ["HSE06 single point with band energies (32 atoms, 16 k-points, bands at 6 k-points): 16 s on 16 vCPUs (AMD EPYC).", "r²SCAN+rVV10 single point with independent-particle optics (32 atoms, 54 k-points, 129 bands, k·p interpolation between the k-points): 21 s on 16 vCPUs (AMD EPYC).", "r²SCAN+rVV10 single point with independent-particle optics (32 atoms, 54 k-points, 1 k-point for the optics, 50 empty bands): 13 s on 16 vCPUs (AMD EPYC).", "Together these used 13 vCPU-minutes."]}}